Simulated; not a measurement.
{"formula": "SrPt5As2", "space_group": "Immm", "property": "relaxed structure and formation energy", "method": {"name": "r²SCAN", "program": "our DFT code", "known_error": "On compounds other than oxides and halides in our tests, it missed measured formation enthalpies by 0.06 eV per atom and volumes by 1.6% on average. Its competing phases and elements may have used any of our builds. Put on one zero, their energies agreed within 0.13 meV per atom in nine of ten, but about one magnetic run in fifty ended in another state."}, "notes": ["A learned potential took the relaxation's first steps, and DFT finished it. No distortion of lower symmetry was looked for, except any that an order of spins or orbitals brings, so the crystal may be unstable against one.", "The values with spin–orbit coupling rest on a further run, with no atom moved. All the others leave it out. In our tests on six compounds, our DFT code and VASP differed by 0.01 eV per atom on average in the coupling's effect on the formation energy.", "The hull is built from a list of measured and predicted phases of these elements, in the same method. Most of those were relaxed by a learned potential and then loosely by DFT, which in a few left the potential's cell as it was.", "In our tests the cohesive energies of 22 transition metals missed by 0.4 eV per atom on average, and a compound carries its elements' errors in proportion.", "The states at the Fermi level are averaged over about 0.1 eV.", "A label such as Pt1 counts that element's sites, in the structure's order.", "The formation energy is relative to fcc Sr (ferromagnetic in r²SCAN, unlike the real metal; the moments lower that metal by about 8 meV per Sr atom), fcc Pt and black As (not its usual form).", "Our list of phases has no other structure of this formula, so none was compared."], "structure": {"cell": {"a": 4.171, "b": 7.137, "c": 9.736}, "sites": [["Sr", "2a", 0, 0, 0], ["Pt", "2d", 0.5, 0, 0.5], ["Pt", "8l", 0, 0.1976, 0.3549], ["As", "4j", 0.5, 0, 0.2502]], "relaxed_in": "r²SCAN", "before_relaxation": {"source": "a calculated one from the Alexandria database", "space_group": "Immm", "cell": {"a": 4.168, "b": 7.242, "c": 9.824}, "sites": [["Sr", "2a", 0, 0, 0], ["Pt", "2d", 0.5, 0, 0.5], ["Pt", "8l", 0, 0.1974, 0.3547], ["As", "4j", 0.5, 0, 0.2497]]}}, "values": {"formation_energy_eV_per_atom": -0.541, "energy_above_hull_meV_per_atom": 118, "cohesive_energy_eV_per_atom": 5.03, "band_gap_eV": 0.0, "states_at_fermi_level_per_eV_per_atom": 0.67, "unenhanced_sommerfeld_coefficient_mJ_per_K2_per_mol_of_atoms": 1.58, "density_g_per_cm3": 13.9, "volume_Å3_per_atom": 18.11, "magnetic_order": "none", "formation_energy_with_spin_orbit_eV_per_atom": -0.506, "band_gap_with_spin_orbit_eV": 0.0, "states_at_fermi_level_with_spin_orbit_per_eV_per_atom": 0.56, "dimensions_of_bonding": 3, "is_polar": false, "nearest_neighbours_Å": {"Pt–As": 2.39, "Sr–As": 3.21}, "neighbours": {"Sr": "4 As at 3.21 Å [SrAs₄ square, angles 81 to 99°]", "Pt1": "2 As at 2.43 Å (180° apart) and 8 Pt at 2.89 Å", "Pt2": "3 As (1 at 2.39 and 2 at 2.72 Å) and 6 Pt at 2.82 to 3.01 Å", "As": "7 Pt (2 at 2.39, 1 at 2.43 and 4 at 2.72 Å) and 2 Sr at 3.21 Å"}, "shortest_distances_of_other_pairs_Å": {"Sr–Pt": 3.32}, "lowest_mixture_of_other_formulas": [{"formula": "Sr2Pt8As", "space_group": "Amm2", "share_of_atoms": 0.55, "formation_energy_eV_per_atom": -0.712, "structure_is_by_analogy": true}, {"formula": "PtAs2", "space_group": "Pa-3", "share_of_atoms": 0.3, "formation_energy_eV_per_atom": -0.592, "structure_is_from": "the Materials Project"}, {"formula": "SrPt5", "space_group": "P6/mmm", "share_of_atoms": 0.15, "formation_energy_eV_per_atom": -0.601, "structure_is_from": "the Materials Project"}], "energy_above_that_mixture_meV_per_atom": 118}, "notes_on_the_results": {"notes": ["Through its 4 As, Sr shares edges with 2 Sr and 4 Pt, and corners with 20 Pt. Through its 2 As, Pt1 shares corners with 4 Sr and 12 Pt (Pt–As–Pt 68 to 115°). Through its 3 As, Pt2 shares edges with 1 Sr and 3 Pt, and corners with 4 Sr and 12 Pt (Pt–As–Pt 68 to 136°).", "No lower state came from starting with parallel or opposed spins."]}, "run_times": {"relaxation_and_ground_state": ["The learned potential PET-MAD, first guess at the structure, which DFT may not use (8 atoms): 11 s on 4 vCPUs (Intel Xeon).", "Our DFT code, r²SCAN single point, 9 runs (8 atoms): from 12 s (72 k-points, spin-polarised) to 38 s (288 k-points, spin-polarised, light settings) on 4 vCPUs (Intel Xeon), summing to 4.0 min.", "Our DFT code, r²SCAN single point, 2 runs (spin-polarised, light settings): 9 s (8 atoms, 288 k-points) and 12 s (16 atoms, 144 k-points) on 16 vCPUs (AMD EPYC).", "Our DFT code, r²SCAN relaxation (8 atoms, 288 k-points, 6 steps): 7 s on 16 vCPUs (AMD EPYC).", "Our DFT code, r²SCAN single point with band energies (8 atoms, 288 k-points, bands at 244 k-points): 14 s on 16 vCPUs (Intel Xeon).", "Our DFT code, r²SCAN single point with density of states (8 atoms, 135 k-points, 1,080-point k-mesh for the density of states): 26 s on 4 vCPUs (Intel Xeon).", "Our DFT code, r²SCAN+SOC single point with density of states (8 atoms, 135 k-points, 1,080-point k-mesh for the density of states): 47 s on 16 vCPUs (Intel Xeon).", "Together these used 42 vCPU-minutes."]}}